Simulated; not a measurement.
{"formula": "Zn2TeSe", "space_group": "P-4m2", "property": "point defect", "of": {"defect": "Li on Zn's site"}, "method": {"name": "DD-RSH-CAM supercell at one k-point, with the atoms held where r²SCAN+rVV10 left them after a search in PBEsol, and corrected for its size", "program": "VASP 6.6.1, with our DFT code for the band gap and the permittivities, and pydefect 0.10.1 for the correction", "known_error": "Four deep acceptors' levels were 0.4 to 1.2 eV deeper than measured."}, "notes": ["Charges from +1 to −1 were calculated, in a supercell of 48 atoms whose images lie 11.0 Å apart. There, at one mean-value k-point, away from Γ, VASP relaxed eight defect structures with PBEsol, and then, with r²SCAN+rVV10, the best at each charge that the defect held. A relaxation stops, often at its first step in the second functional, once it is predicted to gain under 4 meV more in the first or 8 meV in the second, and that gain is counted. One that runs out of steps may have up to 50 meV left. The size correction (after Kumagai and Oba) uses a static permittivity of 9.9 to 10.1 by axis.", "Only the nearest neighbours are listed, so longer bonds may be left out.", "A shallow level's depth isn't the hybrid's own, since the model takes its mass and permittivity from the study in r²SCAN.", "The remaining notes are on the crystal's structure and ground state.", "The gap in r²SCAN+rVV10 is typically 20 to 30% too narrow, by our tests.", "With spin–orbit coupling a gap in r²SCAN+rVV10 is usually too narrow, so it needn't be nearer the real one than the gap without."], "caution": "Some of these results are doubtful; see the notes after them.", "structure": {"cell": {"a": 4.152, "c": 5.847}, "sites": [["Zn", "2g", 0, 0.5, 0.2686], ["Te", "1a", 0, 0, 0], ["Se", "1c", 0.5, 0.5, 0.5]], "relaxed_in": "r²SCAN+rVV10", "starting_structure": "an ordered model of a disordered alloy, made by putting other elements into a structure from the Materials Project or the Crystallography Open Database and relaxing it with the learned potential PET-OMat"}, "values": {"host_band_gap_eV": 2.43, "stable_charges": [0, -1], "transition_levels": [{"charges": "0/-1", "above_valence_band_eV": 0.07, "below_conduction_band_eV": 2.36, "kind": "shallow acceptor"}]}, "ground_state": {"method": "r²SCAN+rVV10", "program": "our DFT code", "energy_above_hull_meV_per_atom": 25, "magnetic_order": "none"}, "repeats": [{"of": "the study of a defect in DD-RSH-CAM", "report": ["Our DFT code repeated one DD-RSH-CAM run for each charge that counts, on the structure that was picked from VASP's runs, with its own PAW files. Counting from the valence-band top, it has (0/−1) shallow, about 0.072 eV from the valence-band top by a hydrogen-like model (shallow, about 0.072 eV from the valence-band top by a hydrogen-like model). VASP's values are in brackets. Any hydrogen-like estimate comes from our DFT code's own mass. The gap, the step from the supercell's k-point to the true valence-band top and the permittivity weren't repeated. Our DFT code's orbitals weren't examined, so VASP's runs decide which states count. A shallow level is a hydrogen-like estimate, and the search for a deeper state wasn't repeated.", "VASP finds no donor level, and the states that our DFT code repeated give none.", "The repeat doesn't remove any doubt that the notes give."], "run_times": {"this_calculation": ["Our DFT code, DD-RSH-CAM single point, 2 runs (48 atoms, 1 k-point): 4.0 min and 4.5 min (charged cell) on 16 vCPUs (AMD EPYC).", "pydefect, finite-size charge corrections: 2 s on 4 vCPUs (Intel Xeon).", "Our DFT code, r²SCAN+rVV10 single point with band energies (4 atoms, 245 k-points, bands at 26 k-points): 8 s on 4 vCPUs (AMD EPYC).", "Together these used 2.3 vCPU-hours."]}}], "notes_on_the_results": {"notes": ["VASP then ran DD-RSH-CAM on two of the defect's structures and on the perfect cell, with the atoms held. Those are the states that were stable in r²SCAN or might become so, and the hybrid hasn't tested any other charge. The valence-band top is the perfect cell's highest level, moved by r²SCAN's step from its k-point to the true top, and the gap of 2.4 eV is DD-RSH-CAM's by our DFT code. These values leave out spin–orbit coupling, which narrows the ground state's gap by 0.23 eV. DD-RSH-CAM's share of exact exchange falls from 100% at short range to 14% at long range, which is the inverse of the crystal's electronic permittivity, and is half way between at 0.4 Å.", "As the Fermi level rises through the gap, the defect's charge goes from 0 to −1. (0/−1) is shallow: no deeper state of its hole was found, and a hydrogen-like model with a calculated band mass of 0.53 free-electron masses binds it by roughly 0.072 eV. No positive state was found to be stable in the gap.", "Counting from the valence-band top, the study from r²SCAN+rVV10's energies, in HSE06's gap of 2.0 eV, has (0/−1) shallow, about 0.072 eV from the valence-band top by a hydrogen-like model.", "At a charge of −1, it has 2 Se at 2.49 Å and 2 Te at 2.65 Å, where Zn had 2 Se at 2.48 Å and 2 Te at 2.60 Å.", "In DD-RSH-CAM some of the charge is in a band at a charge of 0, so that state is left out.", "These further numbers aren't settled. A state at a charge of 0 isn't counted, since some of the charge is in a band. If it is counted, then by DD-RSH-CAM's own states, at 0 and −1, (0/−1) lies 0.46 eV above the valence-band top. The energy of so spread a hole depends on the cell. At its one k-point, the perfect crystal's highest filled level lies 0.09 eV below the valence-band top, and the hole gains up to 0.24 eV by exchange with itself.", "The remaining notes are on the crystal's structure and ground state.", "Another structure of this formula, one from Alexandria in space group I-42d, lies 11 meV per atom below the crystal."]}, "run_times": {"this_property": ["Our DFT code, r²SCAN DFPT permittivity and Born charges with their ground state (4 atoms, 216 k-points, 1,000-point k-mesh for the density and further k-points of its own for the field's response): 64 s on 4 vCPUs (AMD EPYC).", "Our DFT code, RPA@r²SCAN dielectric matrix at one q-point with its ground state (4 atoms, 4 k-points, 905 empty bands, 150 eV screening cutoff): 8 s on 16 vCPUs (AMD EPYC).", "Our DFT code, DD-RSH-CAM single point (4 atoms, 245 k-points): 20 s on 16 vCPUs (AMD EPYC).", "Our DFT code, DD-RSH-CAM's screened stand-in single point with band energies (4 atoms, 245 k-points, bands at 2 k-points): 50 s on 16 vCPUs (AMD EPYC).", "Our DFT code, r²SCAN single point, 2 runs (4 atoms): 8 s (96 k-points) and 14 s (392 k-points) on 4 vCPUs (Intel Xeon).", "Our DFT code, r²SCAN single point with band energies, 3 runs (4 atoms): from 7 s (96 k-points, bands at 3 k-points) to 19 s (96 k-points, bands at 78 k-points) on 4 vCPUs (Intel Xeon), summing to 35 s.", "Our DFT code, HSE06 single point with band energies (4 atoms, 108 k-points, bands at 1 k-point): 13 s on 16 vCPUs (AMD EPYC).", "Our DFT code, r²SCAN DFPT Γ-point phonons, permittivity and Born charges with their ground state (4 atoms, 150 k-points, 968-point k-mesh for the density and further k-points of its own for the field's response): 1.9 min on 4 vCPUs (Intel Xeon).", "pydefect, finite-size charge corrections, 8 runs: 2 to 3 s each on 4 vCPUs (Intel Xeon), summing to 18 s.", "Its runs, timed or not, include those on the perfect crystal, and the semilocal search for the defect's structures."]}}